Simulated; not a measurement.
{"fragment": "Sc(CH3NC(CH3)NCH2)Cp2", "formula": "ScC14H18N2", "abbreviations": {"Cp": "cyclopentadienyl, C5H5"}, "face": "ScSi(010)", "about": "Part of a network of reactions for the thermal atomic layer deposition of ScSi on itself. The slab was cut from the crystal at rev-vdW-DF2's lattice (a = 3.975, b = 9.870, c = 3.658 Å), and is 7.6 Å thick, with its lowest 50% of atoms held and Sc and Si outermost. In rev-vdW-DF2 it had the lowest surface energy of 26 endings of 9 low-index faces that aren't polar, each in its smallest cell, at chemical potentials midway between those of the film's equilibria with its two neighbouring solids. In rev-vdW-DF2's tests of this slab with Cl, CO and an adatom, a finer k-mesh than the energies' moved an energy of adsorption by up to 0.01 eV (0.6%), a wider cell (where the site was the same) by 0.007 eV (0.3%), and more held layers by 0.02 eV (1.1%), where the percentages are of those energies' mean size. Its low work function can bring the program's warning of density in the vacuum, but 7.5 Å more vacuum moved the energies of HN(CH₃)₂, CH₃ and Br by at most 0.001 eV (0.1% of their binding).", "method": "Plane-wave PAW DFT. rev-vdW-DF2 made the structures and vibrations, from starts that learned potentials proposed, and r²SCAN+rVV10, optB88-vdW and RPBE are single points on those structures. optB88-vdW is close kin to rev-vdW-DF2, so their agreement shows little, and RPBE has no dispersion, so it binds large fragments too weakly. A star marks what is adsorbed. Each fragment is alone in its cell on a clean face, where a film that grows is crowded and rough. Energies are electronic, with no zero-point energy unless they say so. The slab is Sc44Si44, with its lowest 44 atoms held, in a cell of 1.60 nm² by 25 Å, with a dipole correction. Its k-mesh is 2×2 shifted for structures and 2×2 shifted for energies, which are extrapolated from a Gaussian smearing of 0.2 eV. Each energy had a search for lower electronic states. rev-vdW-DF2's also tested for a magnet, and the other methods have spin only where it found one. Free molecules and solids were relaxed in rev-vdW-DF2 too, in cells and meshes of their own, and each method has one cutoff for them and the slab. Atoms count as bonded within 1.22 times the sum of their covalent radii plus 0.1 Å, and hollows of different stacking aren't told apart. Wavenumbers are with the slab held still, so by the reduced mass the stretch of a bond to one of its atoms is too low, by up to about half where that atom is much the lighter.", "search": "The learned potential PET-MAD relaxed 112 starts, which were made by docking it at random sites. It then tried 96 changes to the lowest. Another learned potential relaxed 144 more starts. DFT relaxed 3 of the proposed structures. Its state came from none of those searches' starts, but from a second search or a saddle's descent.", "known_errors": ["Against 9 binding energies of H, O and small molecules on Ru, Rh and Ir, derived from measurements, the mean absolute error was 0.33 eV (29% of the mean size) in rev-vdW-DF2, 0.49 (43%) in r²SCAN+rVV10, 0.33 (29%) in optB88-vdW and 0.29 (25%) in RPBE. In rev-vdW-DF2, all of them were too strong. RPBE's error is mostly that of NH₃ and two alkanes, which it binds too weakly or not at all. In rev-vdW-DF2, 7 differences between them of over 0.2 eV (0.61 on average) were 25% off, and 100% had the right sign. So rev-vdW-DF2 missed our pass mark (0.2 eV and 25%, with differences under 50% off and 85% right in sign). Trends between faces are barely tested. No measured case had a halogen, a precursor or a large ligand, or was on Mo or a compound.", "In all 26 whole reactions that were checked against tabulated enthalpies (of metal halides, carbonyls and RuO₄), all four methods put the way from the gaseous precursor to the film too far uphill, by a mean 1.6 to 1.9 eV a molecule (47% to 57% of the mean size). Their spread doesn't show this error, and how it's shared among the steps is unknown.", "A random 75 early fragments were searched again, about three times as hard and from another seed. In rev-vdW-DF2 that found a state over 0.1 eV lower (3% of a mean formation energy) in 6 of them, by at most 0.8 eV. The larger ones among them had had about 50 to 65 starts on PET-MAD, where later ones have 112."], "first_starts_that_became_something_else_on_PET-MAD": {"Sc(CH3NC(CH3)NCH2)(Cp)* + (Cp)*": 5, "ScCp2* + CH3NC(CH3)NCH2*": 4, "Sc(cyclo[CH(CH2NC(CH3)(NCH3))CHCHCHCH])(Cp)*": 1, "Sc([CH]1[CH][CH][CH]([CH]2[CH][CH][CH][CH]2)[CH]1)(CH3NC(CH3)NCH2)*": 1, "others": 1}, "formation_energy_eV": {"reaction": "Sc(solid) + 14 CH4(g) + 2 NH3(g) → Sc(CH3NC(CH3)NCH2)Cp2* + 22 H2(g)", "rev-vdW-DF2": 10.31, "r²SCAN+rVV10": 12.12, "optB88-vdW": 9.83, "RPBE": 15.26, "range": "5.43 eV, 46% of their mean size (2.29 eV without RPBE)", "signs": "agree"}, "in_rev-vdW-DF2": {"bonded": "Sc to 4 Sc and 1 Si; C to 1 Sc (×7); N to 1 Sc (×2); H to 1 Sc", "bonds_to_the_slab_Å": {"Sc1–Si(s)": [2.61], "Sc1–Sc(s)": [3.2, 3.32, 3.48, 3.59], "C2–Sc(s)": [2.45], "N5–Sc(s)": [2.11], "N11–Sc(s)": [2.18], "C22–Sc(s)": [2.62], "H23–Sc(s)": [2.21], "C26–Sc(s)": [2.6], "C28–Sc(s)": [2.62], "C30–Sc(s)": [2.62], "C32–Sc(s)": [2.54], "C34–Sc(s)": [2.58]}, "own_bonds_Å": {"Sc1–C2": 2.33, "C2–N5": 1.45, "N5–C6": 1.33, "C6–C7": 1.51, "C6–N11": 1.34, "N11–C12": 1.46, "Sc1–C16": 2.53, "Sc1–C18": 2.51, "C16–C18": 1.42, "Sc1–C20": 2.46, "C18–C20": 1.41, "Sc1–C22": 2.43, "C20–C22": 1.43, "Sc1–C24": 2.48, "C16–C24": 1.42, "C22–C24": 1.45, "C26–C28": 1.43, "C28–C30": 1.41, "Sc1–C32": 2.59, "C30–C32": 1.43, "Sc1–H33": 2.15, "C26–C34": 1.4, "C32–C34": 1.44}, "bader_charge_e": -1.49, "bader_charges_e": {"Sc1": 1.47, "C2": -0.16, "N5": -1.22, "C6": 1.02, "C7": 0.01, "N11": -1.19, "C12": 0.32, "C16": -0.13, "C18": -0.14, "C20": -0.14, "C22": -0.3, "C24": -0.23, "C26": -0.13, "C28": -0.17, "C30": -0.11, "C32": -0.3, "C34": -0.13}, "work_function_eV": {"clean": 2.94, "with_it": 2.79}, "d_band_centre_of_the_bonded_atoms_when_clean_eV": 1.38, "largest_move_of_a_slab_atom_Å": 0.49, "wavenumbers_cm-1": "51 53 74 79 84 93 101 112 118 131 142 156 158 175 190 193 221 224 227 238 256 274 288 290 323 351 421 502 541 556 586 588 592 598 627 716 752 755 783 793 799 810 811 815 820 837 859 881 915 927 936 941 976 998 1002 1005 1014 1029 1042 1045 1048 1055 1072 1096 1105 1118 1135 1145 1200 1222 1305 1334 1339 1356 1357 1366 1387 1392 1397 1403 1409 1413 1423 1426 1442 1453 1480 2724 2800 2868 2873 2923 2935 2937 2939 2962 3001 3004 3047 3085 3109 3120 3131 3140 3150", "poses_and_their_eV_above_it_on_the_structures_mesh": [["Sc to 4 Sc and 1 Si; C to 1 Sc (×7); N to 1 Sc (×2); H to 1 Sc", 0.0], ["Sc to 3 Sc and 1 Si; C to 2 Sc; N to 1 Sc (×2); C to 1 Sc (×5)", 0.06], ["Sc to 4 Sc and 1 Si; C to 1 Sc (×6); N to 1 Sc (×2); H to 1 Sc; C to 2 Sc", 0.08]], "structure_Å": "Sc1 0.00 0.00 2.19; C2 -2.22 0.49 2.71; H3 -2.72 -0.42 3.11; H4 -1.63 0.92 3.56; N5 -3.14 1.46 2.15; C6 -3.83 2.33 2.88; C7 -3.88 2.20 4.38; H8 -3.24 2.95 4.87; H9 -3.55 1.21 4.70; H10 -4.90 2.37 4.76; N11 -4.48 3.34 2.27; C12 -5.21 4.29 3.10; H13 -5.61 5.09 2.46; H14 -4.56 4.78 3.86; H15 -6.07 3.84 3.63; C16 1.73 -0.72 3.88; H17 2.43 0.00 4.31; C18 0.45 -1.05 4.42; H19 0.01 -0.62 5.32; C20 -0.14 -2.02 3.59; H21 -1.12 -2.48 3.73; C22 0.75 -2.29 2.50; H23 0.78 -3.24 1.93; C24 1.93 -1.48 2.70; H25 2.88 -1.63 2.18; C26 0.28 4.57 2.48; H27 -0.22 5.53 2.35; C28 1.69 4.37 2.41; H29 2.43 5.18 2.30; C30 1.96 3.03 2.73; H31 2.94 2.56 2.79; C32 0.72 2.37 2.95; H33 0.65 1.48 3.59; C34 -0.32 3.36 2.83; H35 -1.39 3.19 2.96; Si(s) 0.22 0.21 -0.41; Sc(s) 0.63 2.96 0.47; Sc(s) 2.86 -0.39 0.06; Sc(s) -2.46 0.75 0.29; Sc(s) -0.07 -2.51 0.02; Sc(s) -4.71 3.87 0.17"}, "notes_on_the_results": {"doubts": ["It has a ring that lies on the slab, and holds its Sc by only one carbon, so it's well on the way to splitting."]}, "run_times": ["a search for a fragment's poses with the learned potential PET-MAD (123 atoms): 1,701 s on 16 vCPUs (Intel Xeon).", "relaxations with a learned potential, and not DFT (123 atoms): 51 s on one shared H100.", "rev-vdW-DF2 relaxation of a slab, 4 runs (88 to 123 atoms): 95 to 684 s each on 16 vCPUs (AMD EPYC, Intel Xeon).", "rev-vdW-DF2 single point on a slab, with a search for lower electronic states, 4 runs (88 to 123 atoms): 84 to 407 s each on 16 vCPUs (AMD EPYC, Intel Xeon).", "r²SCAN+rVV10 single point on a slab, with a search for lower electronic states, 2 runs (88 to 123 atoms): 126 to 216 s each on 16 vCPUs (AMD EPYC, Intel Xeon).", "optB88-vdW single point on a slab, with a search for lower electronic states, 2 runs (88 to 123 atoms): 48 to 70 s each on 16 vCPUs (AMD EPYC, Intel Xeon).", "RPBE single point on a slab, with a search for lower electronic states, 2 runs (88 to 123 atoms): 34 to 42 s each on 16 vCPUs (AMD EPYC).", "rev-vdW-DF2 force constants of an adsorbate by finite differences in the DFT code, 6 runs (123 atoms): 640 to 1,324 s each on 16 vCPUs (AMD EPYC, Intel Xeon)."]}